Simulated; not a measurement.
{"formula": "VPtGe", "space_group": "P2_1/m", "property": "band gap", "method": {"name": "HSE06, without phonons or spin–orbit coupling", "program": "dft", "known_error": "In our tests HSE06 closed several narrow gaps, of up to 0.3 eV, and an optical one of 0.75 eV. A zero can also be false where the real crystal has a lower symmetry."}, "caution": "The crystal's structure or ground state is in some doubt; see the notes after the results.", "structure": {"cell": {"a": 3.985, "b": 3.52, "c": 6.422, "beta": 100.19}, "sites": [["V", "2e", 0.245, 0.25, 0.4966], ["Pt", "2e", 0.8163, 0.25, 0.8329], ["Ge", "2e", 0.6682, 0.25, 0.1948]], "relaxed_in": "r²SCAN", "starting_structure": "a calculated one from the Alexandria database"}, "values": {"band_gap_eV": 0.0}, "ground_state": {"method": "r²SCAN", "program": "dft", "energy_above_hull_meV_per_atom": 67, "band_gap_eV": 0.0, "band_gap_with_spin_orbit_eV": 0.0, "magnetic_order": "antiferromagnetic"}, "notes_on_the_results": {"notes": ["The remaining notes are on the crystal's structure and ground state.", "The crystal lies 67 meV per atom above another structure of this formula, one built by analogy with a form of NbPtGe, in space group Pnma.", "Only some starts reach its moments, and DFT often gives such a metal moments that the real one lacks, so this one's may not be real."]}, "run_times": {"this_property": ["HSE06 single point with band energies (6 atoms, 168 k-points, bands at 13 k-points, spin-polarised): 54 s on 16 vCPUs (AMD EPYC).", "HSE06 single point (6 atoms, 168 k-points, spin-polarised): 33 s on 16 vCPUs (AMD EPYC).", "Together these used 23 vCPU-minutes."]}}